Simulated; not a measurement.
{"title": "Bi dissolved in NbAl₃", "series": ["Bi in intermetallic compounds, on a host atom's site", "Guests in NbAl₃, on the Al site", "Guests in NbAl₃, on the Nb site"], "method": "Plane-wave PAW DFT in our DFT code, in a neutral periodic cell of the ideal crystal, of fixed size, at 0 K, with no zero-point energy or spin–orbit coupling. The learned potential PET-OMat-S 1.0 proposed starting structures, and gives none of the values. r²SCAN relaxed them with quicker settings: a 2×2×2 k-mesh, a smearing of 0.2 eV, coarser grids, larger cores for a host's late metals, and plane waves that fade out around 390 eV. r²SCAN's energies are single points at those structures, on a 6×6×5 mesh (interpolated from a coarser one) with that cutoff at 390 eV and a search for lower electronic and magnetic states, and are extrapolated from a smearing of 0.1 eV to none. PBEsol, RPBE and optB86b-vdW gave single points on the coarse mesh, with spin only where r²SCAN has moments and with those structures stretched to each one's own lattice, and take r²SCAN's correction for the mesh.", "definitions": "A solution energy is that of putting one guest atom in the crystal, and is positive where that costs energy. The guest comes from rhombohedral Bi. A removed host atom goes to a reservoir at either of two limits. Each is where the host meets that pure element (body-centred cubic Nb; face-centred cubic Al) or, if that comes first, where the other element's vacancies cost nothing. Each method has its own limits, which are named as in r²SCAN. These are outer bounds, which ignore antisites, the host's other compounds and any that the guest would form. A relaxation volume is by how much the defect would swell the crystal at a fixed shape (which the bulk modulus also assumes), from the cell's pressure. The strain energy is roughly what that swelling would take off the solution energy, and hasn't been taken off. A route's highest saddle includes the making of any vacancy, and so is its activation energy in equilibrium, along its easiest direction. Routes and sites that aren't listed aren't compared, and may be lower.", "known_errors": "These solution energies haven't been checked against measurements. In compounds, activation energies were on average 51% off the measured ones, and 9 of 10 were too high. That misses our mark for the values. In tests, a final mesh 1.6 times as dense moved 9 solution energies by 0.03 eV on average (0.9% of their size, and 0.06 eV at most). Cells of twice the size moved 15 solution energies by 0.05 eV on average (1.4% of their size, and 0.19 eV at most). VASP in our DFT code's place moved 9 solution energies by 0.01 eV on average (0.3% of their size, and 0.03 eV at most).", "host": {"name": "NbAl₃", "structure": "TiAl₃ type", "space_group": "I4/mmm (139)", "r²SCAN lattice constants, Å": [3.835, 3.835, 8.579], "r²SCAN bulk modulus, GPa": 136, "supercell": "108 sites, at least 11.5 Å from their images", "formation energy, eV per atom": {"r²SCAN": -0.48, "PBEsol": -0.42, "RPBE": -0.42, "optB86b-vdW": -0.42}, "r²SCAN mean Bader charges, e": {"Nb": -0.58, "Al": 0.19}, "r²SCAN chemical potentials, in eV from the pure elements'": {"Nb-rich": {"Nb": 0.0, "Al": -0.64}, "Al-rich": {"Nb": -1.93, "Al": 0.0}}}, "sites": {"on the Nb site": {"solution energy, eV": {"against pure Nb": {"r²SCAN": 6.29, "PBEsol": 5.47, "RPBE": 5.52, "optB86b-vdW": 5.54}, "Nb-rich": {"r²SCAN": 6.29, "PBEsol": 5.47, "RPBE": 5.52, "optB86b-vdW": 5.54}, "Al-rich": {"r²SCAN": 4.37, "PBEsol": 3.77, "RPBE": 3.85, "optB86b-vdW": 3.86}}, "agreement": "r²SCAN, PBEsol, RPBE and optB86b-vdW put its value against pure Nb from 5.47 to 6.29 eV, a spread of 13% of r²SCAN's value.", "in r²SCAN": {"guest's nearest atoms' distances, Å": {"Al": [2.82, 2.83, 2.84, 2.85, 2.99, 3.0, 3.0, 3.01, 3.01, 3.01, 3.02, 3.02]}, "guest's Bader charge, e": -0.71, "guest's Bader volume, Å³": 25.7, "guest's moment, μB": 0.0, "relaxation volume, Å³": 18.4, "those distances in the perfect crystal, Å": {"Al": [2.71, 2.71, 2.71, 2.71, 2.88, 2.88, 2.88, 2.88, 2.88, 2.88, 2.88, 2.88]}, "guest's distance from the site, Å": 0.02, "largest move of a host atom, Å": 0.14, "strain energy of the fixed cell, eV": 0.08, "atoms around the guest (x y z from it, Å)": "Al -2.00 -1.99 0.00; Al 2.02 -1.98 -0.01; Al -1.99 2.02 -0.01; Al 2.01 2.02 -0.01; Al 0.01 -2.00 2.23; Al -2.01 0.02 2.22; Al 0.01 -2.00 -2.24; Al 2.03 0.02 2.22; Al -2.01 0.02 -2.24; Al 0.01 2.04 2.22; Al 2.03 0.02 -2.23; Al 0.01 2.04 -2.23"}}, "on the Al site": {"solution energy, eV": {"against pure Al": {"r²SCAN": 2.51, "PBEsol": 2.19, "RPBE": 2.46, "optB86b-vdW": 2.31}, "Nb-rich": {"r²SCAN": 1.87, "PBEsol": 1.62, "RPBE": 1.9, "optB86b-vdW": 1.75}, "Al-rich": {"r²SCAN": 2.51, "PBEsol": 2.19, "RPBE": 2.46, "optB86b-vdW": 2.31}}, "agreement": "r²SCAN, PBEsol, RPBE and optB86b-vdW put its value against pure Al from 2.19 to 2.51 eV, a spread of 13% of r²SCAN's value.", "in r²SCAN": {"guest's nearest atoms' distances, Å": {"Al": [2.84, 2.84, 2.84, 2.84, 3.05, 3.05, 3.05, 3.05], "Nb": [2.9, 2.9, 2.9, 2.9]}, "guest's moment, μB": 0.0, "relaxation volume, Å³": 10.8, "those distances in the perfect crystal, Å": {"Al": [2.71, 2.71, 2.71, 2.71, 2.88, 2.88, 2.88, 2.88], "Nb": [2.88, 2.88, 2.88, 2.88]}, "guest's distance from the site, Å": 0.0, "largest move of a host atom, Å": 0.19, "strain energy of the fixed cell, eV": 0.03, "atoms around the guest (x y z from it, Å)": "Al 2.01 -2.01 0.00; Al -2.01 2.01 0.00; Al 2.01 2.01 0.00; Al -2.01 -2.01 0.00; Nb 0.00 1.93 2.16; Nb 0.00 -1.93 2.16; Nb 1.93 0.00 -2.16; Nb -1.93 0.00 -2.16; Al 1.97 0.00 2.33; Al -1.97 0.00 2.33; Al 0.00 -1.97 -2.33; Al 0.00 1.97 -2.33", "each Wyckoff site's energy over the lowest, with the quicker settings, eV": [["2b", 0.66], ["4d", 0.0]]}}}, "compared": {"Nb-rich": {"lowest of these sites": {"r²SCAN": "Al site", "PBEsol": "Al site", "RPBE": "Al site", "optB86b-vdW": "Al site"}, "each route's highest saddle over the guest on its lowest site, eV": {"by Al vacancies": {"r²SCAN": 2.1, "PBEsol": 1.94, "RPBE": 1.74, "optB86b-vdW": 1.8}}}, "Al-rich": {"lowest of these sites": {"r²SCAN": "Al site", "PBEsol": "Al site", "RPBE": "Al site", "optB86b-vdW": "Al site"}, "each route's highest saddle over the guest on its lowest site, eV": {"by Al vacancies": {"r²SCAN": 2.74, "PBEsol": 2.5, "RPBE": 2.29, "optB86b-vdW": 2.36}}}}, "run_times": ["r²SCAN relaxation of the perfect supercell, in our DFT code (108 atoms): 38 s on 16 vCPUs (AMD EPYC).", "r²SCAN single points at the full cutoff, on the fine mesh with a search for lower electronic states, and on the coarse mesh, in our DFT code, 3 runs (108 atoms): 23 to 34 s each on one H100.", "single points in PBEsol, RPBE, optB86b-vdW, in our DFT code, 3 runs (108 atoms): 10 to 12 s each on one H100.", "relaxations of a reference crystal or molecule in each functional, in our DFT code, 8 runs (1 to 6 atoms): 5 to 50 s each on 8 vCPUs (AMD EPYC, Intel Xeon, Intel Xeon 6975P-C).", "a search for single sites' forms with the learned potential PET-OMat-S 1.0, which only proposes structures, 2 runs (108 atoms): 44 to 69 s each on 4 vCPUs (AMD EPYC).", "r²SCAN relaxations of one site, in our DFT code, 2 runs (108 atoms): 57 to 82 s each on 8 vCPUs (AMD EPYC 9755)."]}